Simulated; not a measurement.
{"formula": "CaPbMn2F8", "space_group": "Cmmm", "property": "relaxed structure and formation energy", "method": {"name": "r²SCAN+U (U = 1.7 eV on Mn)", "program": "dft", "known_error": "On oxides and halides with a U in our tests, it missed measured formation enthalpies by 0.03 eV per atom and volumes by 1% on average. Its competing phases and elements may have used any of our builds. Put on one zero, their energies agreed within 0.13 meV per atom in nine of ten, but about one magnetic run in fifty ended in another state."}, "notes": ["A learned potential took the relaxation's first steps, and DFT finished it. No distortion of lower symmetry was looked for, except any that an order of spins or orbitals brings, so the crystal may be unstable against one.", "The values with spin–orbit coupling rest on a further run, with no atom moved and the spins started along c. All the others leave it out. In our tests on four compounds of Pb, formation energies lay 0.12 eV per atom below measured enthalpies on average without the coupling, and 0.03 below with it.", "The hull is built from a list of measured and predicted phases of these elements, in the same method. Most of those were relaxed by a learned potential and then loosely by DFT, which in a few left the potential's cell as it was.", "The energies of the metals with a U, and of O₂, F₂ and Cl₂, each have a shift that is fitted to measured formation enthalpies.", "In our tests on fluorides of Cr and Co, the method favoured the metal's higher valence by about 0.2 eV per metal atom, which bears on the energy above the hull.", "A label such as F1 counts that element's sites, in the structure's order.", "The formation energy is relative to fcc Ca, fcc Pb, Mn's fitted energy and F₂'s fitted energy.", "Our list of phases has no other structure of this formula, so none was compared.", "Its gap is called direct or indirect in the zone of the magnetic cell, which is twice as large as the crystal's primitive cell and folds its bands.", "In our tests on five chlorides and bromides, the gap in r²SCAN with a U was up to 1.5 eV too narrow. We have tested no fluoride, whose gap may be several eV too narrow.", "With spin–orbit coupling a gap in r²SCAN+U is usually too narrow, so it needn't be nearer the real one than the gap without.", "r²SCAN+U can choose the wrong magnetic order, or give one to a crystal that really has none."], "structure": {"cell": {"a": 7.226, "b": 7.324, "c": 7.028}, "sites": [["Ca", "2a", 0, 0, 0], ["Pb", "2d", 0, 0, 0.5], ["Mn", "4l", 0, 0.5, 0.2426], ["F", "4i", 0, 0.3128, 0], ["F", "4j", 0, 0.3287, 0.5], ["F", "8o", 0.2129, 0, 0.2317]], "relaxed_in": "r²SCAN+U (U = 1.7 eV on Mn)", "before_relaxation": {"source": "a calculated one from the Alexandria database", "space_group": "Cmmm", "cell": {"a": 7.328, "b": 7.428, "c": 7.095}, "sites": [["Ca", "2a", 0, 0, 0], ["Pb", "2d", 0, 0, 0.5], ["Mn", "4l", 0, 0.5, 0.2428], ["F", "4i", 0, 0.3125, 0], ["F", "4j", 0, 0.3278, 0.5], ["F", "8o", 0.2122, 0, 0.2325]]}}, "values": {"formation_energy_eV_per_atom": -3.116, "energy_above_hull_meV_per_atom": 69, "band_gap_eV": 4.2, "gap_is_direct": false, "least_direct_gap_eV": 4.28, "density_g_per_cm3": 4.55, "volume_Å3_per_atom": 15.5, "magnetic_order": "antiferromagnetic", "kind_of_order_is_decided_in_this_method": true, "net_moment_μB_per_formula_unit": 0.0, "formation_energy_with_spin_orbit_eV_per_atom": -3.084, "band_gap_with_spin_orbit_eV": 3.82, "dimensions_of_bonding": 3, "is_polar": false, "nearest_neighbours_Å": {"Mn–F": 2.08, "Ca–F": 2.24, "Pb–F": 2.41}, "neighbours": {"Ca": "6 F (4 at 2.24 and 2 at 2.29 Å) [CaF₆ octahedron, angles 87 to 93°]", "Pb": "6 F (2 at 2.41 and 4 at 2.43 Å) [PbF₆ octahedron, angles 78 to 102°]", "Mn": "6 F (2 at 2.08, 2 at 2.19 and 2 at 2.20 Å) [MnF₆ octahedron, angles 69 to 106°]", "F1": "2 Mn at 2.19 Å and 1 Ca at 2.29 Å", "F2": "2 Mn at 2.20 Å and 1 Pb at 2.41 Å", "F3": "1 Mn at 2.08 Å, 1 Ca at 2.24 Å and 1 Pb at 2.43 Å"}, "shortest_distances_of_other_pairs_Å": {"Mn–Mn": 3.41, "Ca–Pb": 3.51, "Ca–Mn": 3.99}, "lowest_mixture_of_other_formulas": [{"formula": "MnF2", "space_group": "P4_2/mnm", "share_of_atoms": 0.5, "formation_energy_eV_per_atom": -2.953, "structure_is_from": "the Materials Project"}, {"formula": "CaF2", "space_group": "Fm-3m", "share_of_atoms": 0.25, "formation_energy_eV_per_atom": -4.259, "structure_is_from": "the Materials Project"}, {"formula": "PbF2", "space_group": "Fm-3m", "share_of_atoms": 0.25, "formation_energy_eV_per_atom": -2.571, "structure_is_from": "the Materials Project"}], "energy_above_that_mixture_meV_per_atom": 69}, "notes_on_the_results": {"notes": ["Through its 6 F, Ca shares edges with 2 Pb, and corners with 8 Mn. Through its 6 F, Pb shares edges with 2 Ca, and corners with 8 Mn. Through its 6 F, Mn shares edges with 2 Mn, and corners with 4 Ca and 4 Pb.", "Occupations of the d shells' natural orbitals, out of 1 for each spin, with U = 1.7 eV on Mn: Mn, majority 1.00 × 3, 0.99 × 2 and minority 0.07, 0.06, 0.02 × 3."]}, "run_times": {"relaxation_and_ground_state": ["The learned potential PET-OMat, first guess at the structure, which DFT may not use (12 atoms): 11 s on 4 vCPUs (AMD EPYC).", "r²SCAN+U single point, 14 runs (spin-polarised): from 11 s (12 atoms, 32 k-points, light settings) to 29 s (12 atoms, 200 k-points) on 4 vCPUs (Intel Xeon), summing to 4.8 min.", "r²SCAN+U single point, 3 runs (spin-polarised): from 6 s (12 atoms, 250 k-points) to 21 s (24 atoms, 5×5×5 k-mesh) on 16 vCPUs, summing to 39 s.", "r²SCAN+U relaxation (12 atoms, 60 k-points, spin-polarised, 5 steps): 9 s on 16 vCPUs (Intel Xeon).", "r²SCAN+U single point with band energies, 3 runs (24 atoms, spin-polarised): from 13 s (16 k-points, bands at 11 k-points) to 41 s (5×5×5 k-mesh, bands at 31 k-points) on 16 vCPUs (Intel Xeon), summing to 85 s.", "r²SCAN+U+SOC single point with band energies, 2 runs (24 atoms, 16 k-points): 14 s (bands at 11 k-points) and 25 s (with a search for the band edges over many further k-points) on 16 vCPUs (AMD EPYC).", "Together these used 66 vCPU-minutes."]}}